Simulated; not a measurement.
{"formula": "GdCu5", "space_group": "P6/mmm", "property": "Bader charges", "method": {"name": "r²SCAN, with Bader's analysis of the density", "program": "our DFT code", "known_error": "In our tests on over 100 crystals, our DFT code's and VASP's mean charges of an element differed by 0.01 e in the median, and by about 0.3 e at most, in perchlorates, where our DFT code's match a calculation with all the electrons."}, "notes": ["A Bader charge is not an oxidation state: in a salt it's usually smaller, and in an alloy it also counts how the atoms share the space.", "Our own script averages the atoms' charges, and gives any maximum of the density on a bond between two like atoms of a non-metal or metalloid to those atoms.", "Electrons between the atoms, as in an electride, count as an atom's unless the density has a maximum there.", "The remaining notes are on the crystal's structure and ground state.", "r²SCAN can choose the wrong magnetic order in a metal."], "caution": "The crystal's structure or ground state is in some doubt; see the notes after the results.", "structure": {"cell": {"a": 5.024, "c": 4.031}, "sites": [["Gd", "1a", 0, 0, 0], ["Cu", "2c", "1/3", "2/3", 0], ["Cu", "3g", 0.5, 0, 0.5]], "relaxed_in": "r²SCAN", "starting_structure": "a measured one from the Crystallography Open Database"}, "values": {"mean_charges_e": {"Gd": 1.58, "Cu": -0.32}, "mean_basin_volumes_Å3": {"Gd": 17.3, "Cu": 14.2}}, "ground_state": {"method": "r²SCAN", "program": "our DFT code", "energy_above_hull_meV_per_atom": 0, "magnetic_order": "ferromagnetic"}, "notes_on_the_results": {"notes": ["The remaining notes are on the crystal's structure and ground state.", "Learned potentials relaxed some other structures of this formula and put them higher, and DFT didn't calculate them, so one may still be lower."]}, "run_times": {"this_property": ["Our DFT code, r²SCAN single point with Bader charges (6 atoms, 1,200 k-points, spin-polarised): 2.6 min on 4 vCPUs (AMD EPYC)."]}}